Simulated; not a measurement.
{"formula": "Y4Ni3MnO12", "space_group": "P-1", "property": "relaxed structure and formation energy", "method": {"name": "r²SCAN+U (U = 2.4 eV on Ni and 1.7 eV on Mn)", "program": "dft", "known_error": "On oxides and halides with a U in our tests, it missed measured formation enthalpies by 0.03 eV per atom and volumes by 1% on average. Its competing phases and elements may have used any of our builds. Put on one zero, their energies agreed within 0.13 meV per atom in nine of ten, but about one magnetic run in fifty ended in another state."}, "notes": ["A learned potential took the relaxation's first steps, and DFT finished it. No distortion of lower symmetry was looked for, except any that an order of spins or orbitals brings, so the crystal may be unstable against one.", "The hull is built from a list of measured and predicted phases of these elements, in the same method. Most of those were relaxed by a learned potential and then loosely by DFT, which in a few left the potential's cell as it was.", "The energies of the metals with a U, and of O₂, F₂ and Cl₂, each have a shift that is fitted to measured formation enthalpies.", "A label such as Y1 counts that element's sites, in the structure's order.", "The formation energy is relative to hcp Y (ferromagnetic in r²SCAN, unlike the real metal; the moments lower that metal by about 40 meV per Y atom), Ni's fitted energy, Mn's fitted energy and O₂'s fitted energy.", "Our list of phases has no other structure of this formula, so none was compared.", "In our tests on oxides, the gap in r²SCAN with a U missed measured ones by 0.5 eV on average, and was about as often too wide as too narrow.", "r²SCAN+U can choose the wrong magnetic order, or give one to a crystal that really has none."], "caution": "Some of these results are doubtful; see the notes after them.", "structure": {"cell": {"a": 5.206, "b": 5.526, "c": 7.458, "alpha": 89.68, "beta": 89.76, "gamma": 89.92}, "sites": [["Y", "2i", 0.0171, 0.573, 0.2484], ["Y", "2i", 0.4797, 0.07, 0.247], ["Ni", "1a", 0, 0, 0], ["Ni", "1b", 0, 0, 0.5], ["Ni", "1e", 0.5, 0.5, 0], ["Mn", "1h", 0.5, 0.5, 0.5], ["O", "2i", 0.1041, 0.0322, 0.7577], ["O", "2i", 0.1857, 0.2929, 0.0534], ["O", "2i", 0.2019, 0.3126, 0.45], ["O", "2i", 0.2973, 0.8096, 0.0505], ["O", "2i", 0.3164, 0.7924, 0.4453], ["O", "2i", 0.3986, 0.5328, 0.7432]], "relaxed_in": "r²SCAN+U (U = 2.4 eV on Ni and 1.7 eV on Mn)", "before_relaxation": {"source": "a guess, made by putting other elements into another crystal's structure, and relaxing or resizing it with learned potentials", "space_group": "P-1", "cell": {"a": 5.171, "b": 5.529, "c": 7.432, "alpha": 89.6, "beta": 89.57, "gamma": 89.76}, "sites": [["Y", "2i", 0.0183, 0.5746, 0.2475], ["Y", "2i", 0.4784, 0.0717, 0.2464], ["Ni", "1a", 0, 0, 0], ["Ni", "1b", 0, 0, 0.5], ["Ni", "1e", 0.5, 0.5, 0], ["Mn", "1h", 0.5, 0.5, 0.5], ["O", "2i", 0.1036, 0.0312, 0.7564], ["O", "2i", 0.1858, 0.2936, 0.0524], ["O", "2i", 0.2003, 0.3128, 0.4509], ["O", "2i", 0.2997, 0.8089, 0.05], ["O", "2i", 0.3167, 0.7927, 0.4461], ["O", "2i", 0.3996, 0.5316, 0.7432]]}}, "values": {"formation_energy_eV_per_atom": -2.689, "energy_above_hull_meV_per_atom": 0, "band_gap_eV": 0.6, "gap_is_direct": false, "least_direct_gap_eV": 0.66, "density_g_per_cm3": 6.03, "volume_Å3_per_atom": 10.73, "magnetic_order": "ferromagnetic", "kind_of_order_is_decided_in_this_method": true, "net_moment_μB_per_formula_unit": 7.0, "dimensions_of_bonding": 3, "is_polar": false, "nearest_neighbours_Å": {"Ni–O": 1.89, "Mn–O": 1.9, "Y–O": 2.24}, "neighbours": {"Y1 and Y2": "8 O at 2.24 to 2.65 Å [1 more O at 3.09 to 3.10 Å]", "Ni1": "6 O (2 at 1.89, 2 at 1.91 and 2 at 1.93 Å) [NiO₆ octahedron]", "Ni2 and Ni3": "6 O at 2.00 to 2.05 Å [NiO₆ octahedron]", "Mn": "6 O (2 at 1.90, 2 at 1.91 and 2 at 1.92 Å) [MnO₆ octahedron]", "O1": "2 Ni at 1.89 and 2.01 Å (146° apart) and 2 Y at 2.24 and 2.27 Å", "O2 and O4": "2 Ni at 1.91 to 2.04 Å (147° apart) and 3 Y at 2.27 to 2.59 Å", "O3 and O5": "1 Mn at 1.91 to 1.92 Å, 1 Ni at 2.05 Å and 3 Y at 2.29 to 2.65 Å", "O6": "1 Mn at 1.90 Å, 1 Ni at 2.00 Å (Mn–O–Ni 147°) and 2 Y at 2.24 and 2.29 Å"}, "shortest_distances_of_other_pairs_Å": {"Y–Ni": 2.99, "Y–Mn": 3.04, "Y–Y": 3.66, "Ni–Ni": 3.73, "Ni–Mn": 3.73}, "lowest_mixture_of_other_formulas": [{"formula": "YNiO3", "space_group": "Pnma", "share_of_atoms": 0.5, "formation_energy_eV_per_atom": -2.508, "structure_is_from": "the Materials Project"}, {"formula": "Y2NiMnO6", "space_group": "P2_1/c", "share_of_atoms": 0.5, "formation_energy_eV_per_atom": -2.868, "structure_is_from": "the Materials Project"}], "energy_above_that_mixture_meV_per_atom": -1}, "notes_on_the_results": {"notes": ["Through its 8 O, Y1 shares faces with 2 Ni, edges with 4 Y, 2 Ni and 2 Mn, and corners with 6 Y and 2 Ni. Through its 8 O, Y2 shares faces with 1 Ni and 1 Mn, edges with 4 Y and 4 Ni, and corners with 6 Y, 1 Ni and 1 Mn. Through its 6 O, Ni1 shares faces with 2 Y, edges with 4 Y, and corners with 2 Y and 6 Ni (Ni–O–Ni 146 to 147°). Through its 6 O, Ni2 shares faces with 2 Y, edges with 4 Y, and corners with 2 Y, 2 Ni (Ni–O–Ni 146°) and 4 Mn. Through its 6 O, Ni3 shares faces with 2 Y, edges with 4 Y, and corners with 2 Y, 4 Ni (Ni–O–Ni 147°) and 2 Mn. Through its 6 O, Mn shares faces with 2 Y, edges with 4 Y, and corners with 2 Y and 6 Ni.", "The relaxed crystal is itself among the listed phases, one built by analogy with a form of Nd₄Ni₃MnO₁₂.", "The gap depends on the magnetic order: on the k-points of the final runs in r²SCAN+U, an order with opposed spins at +11.2 meV per Ni or Mn atom has a gap about 0.3 eV wider than the given order's.", "Occupations of the d shells' natural orbitals, out of 1 for each spin, with U = 1.7 eV on Mn and 2.4 eV on Ni: Ni1, majority 1.00 × 3, 0.71, 0.69 and minority 1.00 × 2, 0.99, 0.39, 0.36; Ni2, majority 1.00 × 2, 0.99, 0.98, 0.95 and minority 0.99 × 3, 0.17, 0.16; Ni3, majority 1.00 × 2, 0.99, 0.96, 0.94 and minority 0.99 × 3, 0.18, 0.17; Mn, majority 0.99 × 3, 0.52, 0.51 and minority 0.31, 0.30, 0.14, 0.12, 0.11.", "The band gap is indirect, from the zone-boundary point k = (0.5, 0, 0.5) to the zone-boundary point k = (0, 0.5, 0.5). Both edges of the gap belong to the majority spin. The least direct gap within one spin lies at the zone-boundary point k = (0, 0.5, 0.5). Here k is in the reciprocal axes of the conventional cell."]}, "run_times": {"relaxation_and_ground_state": ["The learned potential PET-OMat, first guess at the structure, which DFT may not use (20 atoms): 14 s on 4 vCPUs (AMD EPYC).", "r²SCAN+U single point, 44 runs: from 10 s (20 atoms, 48 k-points, spin-polarised) to 3.3 min (80 atoms, 48 k-points, spin-polarised) on 16 vCPUs, summing to 37 min.", "r²SCAN+U search for the lowest filling of the orbitals (20 atoms, 12 k-points, spin-polarised, light settings): 60 s on 4 vCPUs (AMD EPYC).", "r²SCAN+U relaxation, 4 runs (spin-polarised): from 81 s (40 atoms, 24 k-points, 5 steps) to 3.4 min (80 atoms, 24 k-points, 6 steps) on 16 vCPUs (AMD EPYC), summing to 7.5 min.", "r²SCAN+U single point, 13 runs (spin-polarised, light settings): from 31 s (20 atoms, 96 k-points) to 2.5 min (80 atoms, 24 k-points) on 16 vCPUs (AMD EPYC), summing to 16 min.", "r²SCAN+U single point with band energies, 2 runs (20 atoms, 192 k-points, spin-polarised): 37 s (bands at 67 k-points) and 92 s (bands at 294 k-points) on 16 vCPUs (AMD EPYC).", "Together these used 17 vCPU-hours."]}}